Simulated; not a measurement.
{"formula": "Cs2Rb3TlBr6", "space_group": "C2/m", "property": "spin–orbit splittings at the band edges", "method": {"name": "r²SCAN with spin–orbit coupling", "program": "dft", "known_error": "In our tests on 11 semiconductors with no atom heavier than tellurium, r²SCAN's split-off energies were typically 5% under the measured ones (in Carrier and Wei, arXiv:cond-mat/0403409), while its gaps are usually too narrow, and its spin splittings have had only one test against measurement (Sakano et al., arXiv:1205.3005)."}, "notes": ["The bands, and so the gap, were made self-consistent with spin–orbit coupling, with no atom moved.", "The crystal has an inversion, which with time reversal keeps every level twofold, so no band's spins are split.", "Coordinates of k are in the reciprocal axes of the conventional cell.", "The remaining notes are on the crystal's structure and ground state.", "Without spin–orbit coupling, the gap in r²SCAN+rVV10 of a halide of Tl or Pb is typically about 10% too narrow.", "With spin–orbit coupling a gap in r²SCAN+rVV10 is usually too narrow, so it needn't be nearer the real one than the gap without."], "structure": {"cell": {"a": 21.387, "b": 4.888, "c": 9.837, "beta": 103.69}, "sites": [["Cs", "4i", 0.3352, 0, 0.1695], ["Rb", "2a", 0, 0, 0], ["Rb", "4i", 0.3322, 0, 0.6638], ["Tl", "2c", 0, 0, 0.5], ["Br", "4i", 0.1632, 0, 0.0936], ["Br", "4i", 0.1634, 0, 0.5704], ["Br", "4i", 0.4953, 0, 0.7405]], "relaxed_in": "r²SCAN+rVV10", "starting_structure": "a calculated one from the Alexandria database"}, "values": {"r²SCAN_gap_without_the_coupling_eV": 4.29, "r²SCAN_gap_with_the_coupling_eV": 3.98, "valence_top_at": "zone-boundary point k = (1, 0, −0.5)", "conduction_bottom_at": "zone-boundary point k = (0, 0, 0.5)", "valence_spin_splitting_meV": 0, "valence_spin_splitting_coefficient_α_eV_Å": 0, "conduction_spin_splitting_meV": 0, "conduction_spin_splitting_coefficient_α_eV_Å": 0}, "ground_state": {"method": "r²SCAN+rVV10", "program": "dft", "energy_above_hull_meV_per_atom": 30, "magnetic_order": "none"}, "notes_on_the_results": {"notes": ["Without the coupling, neither edge is a threefold level that lies clear of the other bands, so no split-off energy is given."]}, "run_times": {"this_property": ["r²SCAN single point (12 atoms, 24 k-points): 12 s on 4 vCPUs (Intel Xeon).", "r²SCAN single point (12 atoms, 96 k-points): 9 s on 16 vCPUs (Intel Xeon).", "r²SCAN single point with band energies, 2 runs (12 atoms, 24 k-points): 10 s (bands at 33 k-points) and 12 s (bands at 61 k-points) on 16 vCPUs (Intel Xeon).", "r²SCAN+SOC single point with band energies (12 atoms, 24 k-points, with a search for the band edges over many further k-points): 17 s on 16 vCPUs (Intel Xeon).", "Together these used 14 vCPU-minutes."]}}